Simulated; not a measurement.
{"property": "capture of carriers at a defect's level", "host": "tetragonal SrTiO₃", "formula": "SrTiO3", "space_group": "I4/mcm", "defect": "Ag on a site of Ti", "symbol": "Ag_Ti", "level": "(+1/0)", "series": ["Capture at the levels of Ag_Ti in tetragonal SrTiO₃", "Capture at the (+1/0) level of Ag_Ti in tetragonal SrTiO₃, alone and with a neighbouring defect", "Capture at the (+1/0) level of defects on a site of Ti in tetragonal SrTiO₃", "Capture at the (+1/0) level of Ag on a cation's site, in several hosts"], "method": "Every value is calculated by DFT, and not measured, in our plane-wave PAW DFT code. Each is under its method's name: the screened hybrid HSE06; DD-r²SCAN, which is r²SCAN with a share of 1/ε∞ = 0.177 of unscreened exact exchange; the middle-range hybrid HISS; or plain r²SCAN, whose gap is too narrow. The cell has 130 sites, on r²SCAN's lattice, with one mean-value k-point and smooth cutoffs centred on 510 eV (HSE06 and HISS) and 540 eV (DD-r²SCAN and r²SCAN). Each charge's start came from a search of many sites, shapes and spins in r²SCAN and HSE06. HSE06 relaxed those starts. To find two states that a downhill path joins, one charge's structure is then given the other charge and relaxed. Each method relaxed both states at those spins, and followed each along the line through the minima, with closed shells kept unpolarised. Lower electronic states were searched for at both minima's structures, and not at the other points. The points take a looser SCF tolerance than the default, which moved a test's energy by under 0.2 meV. Where the carrier leaves its orbital on the defect, the difference of the two curves is extended as a straight line. Levels have Kumagai and Oba's correction (Phys. Rev. B 89, 195205), and count from that method's own band edges. The ions beyond the cell are added, as a second vibration that a point charge displaces, to the relaxation energies, Huang–Rhys factors, light, barriers and cross-sections. Cross-sections follow Alkauskas, Yan and Van de Walle (Phys. Rev. B 90, 075202), on each method's anharmonic curves. All take HSE06's electron–phonon coupling with the bands within 26 meV of the edge, uncorrected for the cell's charge, and a point charge's Sommerfeld factor at HSE06's harmonic mean mass. That analysis is by our own code. There is no spin–orbit coupling, dispersion term, vibrational entropy or narrowing of the gap by vibrations.", "lab_check": {"result": "This kind missed most of the marks that were set before it was compared with measurements. Only its levels passed. The figures are HSE06's, mostly for Si, Ge and GaN, and no gate oxide or silicon nitride was checked.", "levels": "Passed in HSE06 and DD-r²SCAN, and missed in the other two. 55 of 57 were found, and missed by 0.13 eV on average (10% of the gap), and by up to 0.67. DD-r²SCAN's missed by 0.13, HISS's by 0.18 and r²SCAN's by 0.28. Differences within a host missed by 0.14 eV, which is 90% of their mean size, though those over 0.2 eV had the right sign in 93% of pairs. The only three in oxides (Ga₂O₃ and ZnO) were all about 0.4 eV too shallow (34 to 71% of their depth). HSE06's gaps of GaN and AlN are 8% too narrow, and the other hybrids' 5 to 16% too wide. Oxides' gaps may be further off.", "relaxation_energies": "Missed. 20 were too large by 0.17 eV on average (53% of the measured mean), as an offset and not a factor, and the other hybrids' were larger still. In GaN about 0.07 eV of that comes from how the measured ones are defined. Changes within a host were good to 28%, and those over 0.1 eV had the right sign in 96% of pairs. Ten phonon energies were 37% too low, largely as they leave out the ions beyond the cell.", "light": "Missed. All 16 energies were too low, by 0.45 eV on average (17%; DD-r²SCAN's missed by 12% and HISS's by 11%) and by up to 1.3 in ZnO, though changes over 0.2 eV within a host all had the right sign. Ten widths in GaN were within 11% on average, but their order was unreliable.", "cross_sections": "Missed badly. 30 of 44 got a value. The 16 that release under three times their relaxation energy were off by a median factor of 10, and by up to 10⁵. The other 14 were off by a median factor of about 6,000, and by up to 10¹⁰ or more, nearly all too low, as were all 7 at attractive centres.", "barriers": "Missed. The cross-sections' own had a value for only 11, which missed by 0.02 eV on average, or as much as their size. Of the 16 classical barriers on the curves, 8 were under 0.1 eV, and the rest were 0.12 to 2.3 eV. So a high barrier or a small cross-section here doesn't show that the real capture is slow."}, "known_error": "A random sample, of 69 levels of 25 defects, was repeated in HSE06 in a cell about twice as large, at one k-point. In gaps over 2 eV the levels moved by 0.3% of the gap on average, the relaxation energies by 1.5% of their mean and the barriers by 5% of theirs. In narrower gaps those were 1.3%, 7% and 27%, the last mostly in a few cases. Cross-sections typically moved under twofold, but at worst by over 10⁵ (in Ge). By the later, fuller set of those repeats, about one in nine distances between the minima, and one in seven Huang–Rhys factors, moved by 10% or more. Searching 26 crossings in all coordinates changed their barriers by about 20% of their mean, and lowered 5 by over 0.1 eV. In a small cell, VASP's HSE06 repeated 172 sums of the two relaxation energies to 0.3% of their mean in the wider gaps, and to 0.5% in the narrower. In one more it ended in another electronic state, and was 55% higher. A barrier that rests on an extended curve is rough. Searching 47 defects again, with three times the random moves, found a state that was over 0.1 eV lower at 5 of their 154 stable charges (3%), all in oxides.", "definitions": "Q is the mass-weighted distance along the straight line from the higher charge's minimum (x = 0) to the lower's (x = 1). A charge's relaxation energy is its energy at the other's structure above its own minimum. Its phonon energy is from the cell's curvature along Q about that minimum, and its Huang–Rhys factor counts the phonons in its relaxation. A barrier on the curves is the least classical energy at which the two states meet, with the carrier at its band's edge. Tunnelling or a crossing off the line can make a real activation energy far lower, and a repulsive centre's field adds to it. Marcus's is (released − λ)²/4λ, for the mean relaxation energy λ, where the two are within twofold. A capture is inverted if it releases more than the final charge's relaxation energy. Light's energies are vertical ones, between the level and that band's edge. They're given where they lie in the gap and both charges keep the carrier on the defect, and don't show that it glows. A width is at half height, for a Gaussian. It takes one vibration along the line for all those in the cell, and so is narrower than they would give wherever soft and stiff ones both take part. A cross-section is for direct capture by many phonons alone, into one final structure, and is the coefficient over √(3kT/m), with the density-of-states mass. It leaves out capture through excited or hydrogen-like states, other vibrations, Auger capture and light, so a real one can be far larger. The carrier is taken to be in its band, though many oxides trap holes by themselves. A host's atom between the sites, with an empty site beside it, has sometimes just swung aside by about 1 Å, with its bonds whole. A small v is a vacancy.", "notes_with_values_in_HSE06_unless_they_name_another_method": ["This host has a very soft polar vibration, so its values depend more than most on the cell and the lattice.", "Some of these results are doubtful; see the notes after them."], "band_gap_eV": {"HSE06": 3.35, "DD-r²SCAN": 3.75, "HISS": 4.06, "r²SCAN": 2.3}, "level_above_valence_band_eV": {"HSE06": 0.95, "DD-r²SCAN": 1.13, "HISS": 1.21, "r²SCAN": 0.57}, "distance_between_the_minima_u½Å": {"HSE06": 1.92, "DD-r²SCAN": 1.91, "HISS": 2.02, "r²SCAN": 2.09}, "longest_move_of_an_atom_Å": {"HSE06": 0.15, "DD-r²SCAN": 0.15, "HISS": 0.16, "r²SCAN": 0.14}, "part_of_each_relaxation_energy_from_ions_beyond_the_cell_eV": 0.31, "states": [{"charge": 1, "net_spin_μB": 0, "structure_in_HSE06": "One Ag lies on a 6-fold site of Ti, with 6 O at 1.95 to 1.97 Å.", "relaxation_energy_eV": {"HSE06": 1.0, "DD-r²SCAN": 0.99, "HISS": 1.14, "r²SCAN": 0.8}, "phonon_energy_meV": {"HSE06": 42, "DD-r²SCAN": 41, "HISS": 43, "r²SCAN": 32}, "Huang_Rhys_factor": {"HSE06": 20.0, "DD-r²SCAN": 20.0, "HISS": 23.0, "r²SCAN": 18.0}}, {"charge": 0, "net_spin_μB": 1, "structure_in_HSE06": "One Ag lies on a 6-fold site of Ti, with 6 O at 1.97 to 2.12 Å.", "relaxation_energy_eV": {"HSE06": 1.14, "DD-r²SCAN": 1.13, "HISS": 1.28, "r²SCAN": 0.94}, "phonon_energy_meV": {"HSE06": 44, "DD-r²SCAN": 44, "HISS": 46, "r²SCAN": 35}, "Huang_Rhys_factor": {"HSE06": 22.0, "DD-r²SCAN": 22.0, "HISS": 25.0, "r²SCAN": 21.0}}], "electron_capture": {"reaction": "Ag_Ti(+1) + e⁻ → Ag_Ti(0)", "centre": "attractive", "energy_released_eV": {"HSE06": 2.4, "DD-r²SCAN": 2.62, "HISS": 2.85, "r²SCAN": 1.74}, "barrier_rests_on_an_extended_curve_in": "HSE06, DD-r²SCAN, HISS and r²SCAN", "Marcus's_barrier_eV": {"HSE06": 0.41, "DD-r²SCAN": 0.57, "HISS": 0.56, "r²SCAN": 0.22}, "emitted_light_eV": {"HSE06": 1.26, "DD-r²SCAN": 1.49, "HISS": 1.57, "r²SCAN": 0.8}, "absorbed_light_that_frees_the_carrier_eV": {"DD-r²SCAN": 3.61, "HISS": 3.99}, "doubts_on_the_cross_section": "An attractive centre often captures much faster through its hydrogen-like states.", "direct_multiphonon_cross_section_at_300_K_cm²": {"HSE06": 1e-19, "DD-r²SCAN": 6.7e-21, "HISS": 5.2e-21, "r²SCAN": 5.3e-18}, "its_range_among_the_hybrids_in_decades": 1.3, "in_HSE06": {"coupling_eV_per_u½Å": 0.0045, "coupling_taken_at": "Ag_Ti(0)", "Sommerfeld_factor_at_300_K": 1.2, "coefficient_at_300_K_cm³_per_s": 1.1e-12, "cross_section_cm²": {"150 K": 4.9e-20, "450 K": 2.6e-19}, "its_activation_energy_near_300_K_eV": 0.05}}, "hole_capture": {"reaction": "Ag_Ti(0) + h⁺ → Ag_Ti(+1)", "centre": "neutral", "energy_released_eV": {"HSE06": 0.95, "DD-r²SCAN": 1.13, "HISS": 1.21, "r²SCAN": 0.57}, "barrier_on_the_curves_eV": {"HSE06": 0.0, "DD-r²SCAN": 0.01, "HISS": 0.0, "r²SCAN": 0.02}, "Marcus's_barrier_eV": {"HSE06": 0.0, "DD-r²SCAN": 0.0, "HISS": 0.0, "r²SCAN": 0.03}, "emitted_light_eV": {"DD-r²SCAN": 0.14, "HISS": 0.07}, "absorbed_light_that_frees_the_carrier_eV": {"HSE06": 2.09, "DD-r²SCAN": 2.26, "HISS": 2.48, "r²SCAN": 1.5}, "no_cross_section": "No usable electron–phonon coupling was obtained."}, "agreement_between_methods": {"the_level_lies": {"in the gap's lower half": "HSE06, DD-r²SCAN, HISS and r²SCAN"}, "the_lower_barrier_on_the_curves_is": {"the hole's": "HSE06, DD-r²SCAN, HISS and r²SCAN"}, "the_electron's_capture_is": {"inverted": "HSE06, DD-r²SCAN, HISS and r²SCAN"}, "the_hole's_capture_is": {"not inverted": "HSE06 and r²SCAN", "inverted": "DD-r²SCAN and HISS"}, "range_of_λ_among_the_hybrids_as_percent_of_its_mean": 13}, "atoms_in_HSE06": {"orbital_that_takes_the_carrier": "By Löwdin's projections at x = 0.5 and one k-point, which can make like atoms differ, it has 27% on Ag1 (mostly d), 19% on O3 (mostly p) and 17% on O4 (mostly p), and 3% on the half of the atoms that is furthest from the defect.", "bonds_and_near_distances_that_change_most_Å_from_+1_to_0": ["O3–Ti2 2.046 → 1.869", "Ti1–O4 2.016 → 1.842", "O4–Ag1 1.966 → 2.116", "O3–Ag1 1.957 → 2.104", "O8–Ti3 2.006 → 1.901", "O8–Ti1 1.875 → 1.971"], "columns": "atom | place at x = 0, in Å from the defect's middle | move to x = 1, in Å | moments at x = 0 and 1, in μB | Bader charges likewise", "nearest_atoms": ["Ag1 | 0.00 0.00 0.00 | 0.00 0.00 0.00 | 0.00 0.36 | 1.62 1.48", "O1 | 1.28 1.47 -0.12 | -0.01 0.04 0.04 | 0.00 0.04 | -1.15 -1.19", "O2 | -0.02 -0.16 -1.95 | 0.04 0.02 -0.02 | 0.00 0.04 | -1.15 -1.19", "O3 | 1.48 -1.28 0.09 | 0.12 -0.09 0.04 | 0.00 0.20 | -1.16 -1.22", "O4 | -1.49 1.28 -0.09 | -0.13 0.07 -0.02 | 0.00 0.18 | -1.17 -1.22", "O5 | -1.29 -1.48 0.14 | 0.01 -0.03 -0.04 | 0.00 0.03 | -1.17 -1.20", "O6 | 0.01 0.16 1.97 | -0.04 -0.02 0.02 | 0.00 0.03 | -1.17 -1.21", "Sr1 | -2.70 0.00 1.91 | -0.01 0.01 0.00 | 0.00 0.00 | 1.64 1.64", "Sr2 | 0.04 2.77 1.91 | 0.00 0.00 0.00 | 0.00 0.00 | 1.64 1.64", "Sr3 | -2.71 0.01 -2.00 | -0.01 -0.01 0.00 | 0.00 0.00 | 1.64 1.64", "Sr4 | 0.05 -2.76 1.93 | 0.00 0.00 -0.01 | 0.00 0.00 | 1.64 1.64", "Sr5 | 2.78 0.00 1.93 | 0.01 0.01 0.00 | 0.00 0.00 | 1.64 1.64", "Sr6 | 2.76 0.02 -1.97 | 0.01 -0.01 -0.01 | 0.00 0.00 | 1.65 1.64", "Sr7 | 0.04 -2.75 -1.98 | 0.01 0.00 0.00 | 0.00 0.00 | 1.64 1.64", "Ti1 | -2.76 2.84 -0.07 | 0.03 -0.03 -0.01 | 0.00 0.02 | 2.40 2.39", "Ti2 | 2.86 -2.79 -0.02 | -0.01 0.04 -0.01 | 0.00 0.02 | 2.40 2.40", "O7 | -4.22 1.45 -0.04 | -0.07 0.05 0.00 | 0.00 0.01 | -1.34 -1.34", "Ti3 | -5.51 5.57 -0.07 | 0.04 -0.04 0.01 | 0.00 0.00 | 2.41 2.41", "O8 | -4.06 4.19 0.06 | 0.00 0.07 0.03 | 0.00 0.01 | -1.33 -1.34"]}, "curves_in_HSE06": {"columns": "x | Q in u½Å | the cell's energy in eV above its own minimum, of Ag_Ti(+1) | of Ag_Ti(0). Brackets mark a point that the curve leaves out, as one charge's electrons are changing their state there or before it, and a dash one that wasn't obtained.", "points": ["-1.62 | -3.13 | 2.637 | (4.511)", "-1.24 | -2.39 | 1.430 | (3.066)", "-0.85 | -1.64 | 0.625 | (2.009)", "-0.44 | -0.84 | 0.156 | (1.270)", "0.00 | 0.00 | 0.000 | (0.827)", "0.25 | 0.48 | 0.047 | 0.472", "0.50 | 0.96 | 0.181 | 0.211", "0.75 | 1.44 | 0.397 | 0.053", "1.00 | 1.92 | 0.690 | 0.000", "1.40 | 2.70 | 1.315 | 0.149", "1.81 | 3.47 | (2.020) | 0.619", "2.19 | 4.22 | – | 1.420", "2.58 | 4.97 | – | 2.337"]}, "host_crystal": {"primitive_cell_Å": ["-5.5178 0.0000 0.0000", "0.0000 -5.5178 0.0000", "2.7589 2.7589 3.9129"], "supercell_matrix": [[-2, 1, 0], [-1, -1, 1], [2, 1, 3]], "nearest_image_Å": 12.3, "means_over_directions_in_r²SCAN": {"optical_permittivity": 5.65, "static_permittivity": 335.0, "mean_longitudinal_optical_phonon_meV": 91}, "masses_of_one_band_and_valley_in_HSE06": {"electron": {"density_of_states": 1.0, "harmonic_mean": 0.59}, "hole": {"density_of_states": 3.2, "harmonic_mean": 1.2}}}, "notes_on_the_results": {"notes_with_values_in_HSE06_unless_they_name_another_method": ["The search for starts, in HSE06 or r²SCAN, met a state well under its own lowest Ag_Ti(+1), at this charge or another, in which the host had rearranged further or another defect had formed. That state wasn't taken as a start.", "Ag_Ti(0) is never the lowest charge (a negative U), by at least 0.01 eV: +1 and -1 are equal at 0.93 eV from the valence band's edge.", "In HSE06, DD-r²SCAN, HISS and r²SCAN the carrier changes its orbital on the defect between the minima. The curves keep to one orbital, so barriers beyond that change are less sure.", "In the search for starts, HSE06's perfect cell of this host gained energy by distorting, and a defect's two charges may take unequal parts of that gain."]}, "run_times": ["HSE06 relaxation and search for lower electronic states in our DFT code, 3 runs (130 atoms): 26 to 29 s each on one H100.", "HSE06 in our DFT code: both charges' relaxations, the points of both curves, and the searches for lower electronic states (130 atoms): 210 s on one H100.", "HSE06 relaxation of the perfect supercell, and band edges in the primitive cell, in our DFT code (130 atoms): 22 s on one H100.", "HSE06 electron–phonon couplings with the band edges in our DFT code (130 atoms): 111 s on one H100.", "DD-r²SCAN in our DFT code: both charges' relaxations, the points of both curves, and the searches for lower electronic states (130 atoms): 246 s on one H100.", "DD-r²SCAN relaxation of the perfect supercell, and band edges in the primitive cell, in our DFT code (130 atoms): 32 s on one H100.", "HISS in our DFT code: both charges' relaxations, the points of both curves, and the searches for lower electronic states (130 atoms): 244 s on one H100.", "HISS relaxation of the perfect supercell, and band edges in the primitive cell, in our DFT code (130 atoms): 38 s on one H100.", "r²SCAN in our DFT code: both charges' relaxations, the points of both curves, and the searches for lower electronic states (130 atoms): 870 s on 32 vCPUs (AMD EPYC 9755).", "r²SCAN relaxation of the perfect supercell, and band edges in the primitive cell, in our DFT code (130 atoms): 18 s on 32 vCPUs (Intel Xeon)."]}